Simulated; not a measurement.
{"step": "Ni(Me-amd)2* → Ni(Me-amd)* + Me-amd*", "covered_by": "CH3CH(CH2)CH3*, 3 in the cell, or 1.8 a nm²", "abbreviations": {"CH3CH(CH2)CH3": "isobutyl, C4H9", "Me-amd": "N,N'-dimethylacetamidinate, C4H9N2"}, "face": "NiAl(110)", "about": "Part of a network of reactions for the thermal atomic layer deposition of NiAl on itself. The slab was cut from the crystal at rev-vdW-DF2's lattice (a = 2.881 Å), and is 6.2 Å thick, with its lowest 50% of atoms held and Al and Ni outermost. In rev-vdW-DF2 it had the lowest surface energy of 8 endings of 5 low-index faces that aren't polar, each in its smallest cell, at chemical potentials midway between those of the film's equilibria with its two neighbouring solids. In rev-vdW-DF2's tests of this slab with Cl, CO and an adatom, a finer k-mesh than the energies' moved an energy of adsorption by up to 0.02 eV (1.2%), a wider cell (where the site was the same) by 0.01 eV (1.1%), and more held layers by 0.04 eV (2.9%), where the percentages are of those energies' mean size.", "method": "Plane-wave PAW DFT in our DFT code. rev-vdW-DF2 made the structures and vibrations, from starts that learned potentials proposed, and r²SCAN+rVV10, optB88-vdW and RPBE are single points on those structures. optB88-vdW is close kin to rev-vdW-DF2, so their agreement shows little. RPBE has no dispersion, so it binds large fragments too weakly, to the slab and to each other. A star marks what is adsorbed. Energies are electronic, with no zero-point energy unless they say so. PET-MAD ran with D3 dispersion. The slab is Al56Ni56, with its lowest 56 atoms held, in a cell of 1.64 nm² by 25 Å, with a dipole correction. Its k-mesh is 2×2 shifted for structures and 3×3 for energies, which are extrapolated from a Gaussian smearing of 0.2 eV. Each energy had a search for lower electronic states. rev-vdW-DF2's also tested for a magnet, and the other methods have spin only where it found one. In a bond or a structure the slab's atoms are marked (s) and the layer's (l), and z is from the slab's highest atom under the layer alone. Atoms count as bonded within 1.22 times the sum of their covalent radii plus 0.1 Å, and hollows of different stacking aren't told apart. Wavenumbers are with the slab held still, so by the reduced mass the stretch of a bond to one of its atoms is too low, by up to about half where that atom is much the lighter. The layer is held still too, so the stretch of a heavy atom's bond to one of its light atoms can be several times too low. The layer's copies are spectators, and whatever the equation names is added to them. Every structure has that same count, which stay whole on the slab but are arranged anew, and its energy is taken against the layer alone, as its own search arranged it, which needn't be the lowest way. What is added can squeeze the spectators into the rest of a small cell, which can cost more than on a wide face at this coverage. Only a metal atom that is added, bare or in a complex, may bond to spectators, and not if one of its ligands is their like. Any other bond to one counts as another species, and so as another step. Whether such a layer would form, or last at a process's temperature, isn't tested here. Each reactant and product is at its lowest found, in a cell of its own with the whole layer. But Ni(Me-amd)2* was sought by landing the free molecule, so a lower form may lie behind a barrier. A path may pass through such a form, and the values still count from the given one.", "the_layer_alone_in_rev-vdW-DF2": {"copies_by_their_bonds": {"C to 1 Al": 2, "C to 1 Al and 1 Ni": 1}}, "search": "The learned potential PET-MAD began 32 scans, tried tops in 96 further arrangements of the spectators, and refined the lowest. DFT tried 1 of its lowest paths, and a lower one may exist. Moves between sites, of the spectators too, are taken to be faster than the step.", "known_errors": ["Against 15 barriers of small molecules on Ru, Rh, Ir and NiAl, derived from measurements (three are those of functionals that match molecular beams, one of them RPBE), the mean absolute error was 0.41 eV (46% of the mean size) in rev-vdW-DF2, 0.50 (55%) in r²SCAN+rVV10, 0.35 (39%) in optB88-vdW and 0.16 (18%) in RPBE. On average rev-vdW-DF2 put the 7 from the gas 0.56 eV (77%) too low, the 5 splittings on the surface 0.29 eV (31%) too low and the 3 recombinations 0.28 eV (22%) too high. In rev-vdW-DF2, 29 differences between them of over 0.2 eV (0.87 on average) were 58% off, and 86% had the right sign. So rev-vdW-DF2 missed our pass mark (0.2 eV and 25%, with differences under 50% off and 85% right in sign). RPBE met it. Trends between faces are barely tested. No measured case had a halogen, a precursor or a large ligand, or was on Mo or a silicide.", "In all 26 whole reactions that were checked against tabulated enthalpies (of metal halides, carbonyls and RuO₄), all four methods put the way from the gaseous precursor to the film too far uphill, by a mean 1.6 to 1.9 eV a molecule (47% to 57% of the mean size). Their spread doesn't show this error, and how it's shared among the steps is unknown.", "That check is of clean faces. Among spectators only two values were checked, water's binding among O on Ru and CO's barrier to burning among O on Rh (with 0.44 of a layer, against the measured 0.5), and the mean absolute error was 0.18 eV (20% of the mean size) in rev-vdW-DF2, 0.33 (37%) in r²SCAN+rVV10, 0.18 (21%) in optB88-vdW and 0.27 (30%) in RPBE. These are too few for a pass.", "A lower arrangement may exist. A fragment that is no step's reactant has seldom had such a start.", "Of 161 random states and tops on covered faces, a search twice as long from another seed found one lower by over 0.1 eV for 29 (18%), by 1.12 eV at most, and only a higher one for 25. It found one for 1 of the 2 that had none.", "In 14 random cases with no spin in the narrower cells, VASP's r²SCAN+rVV10 gave the saddles' heights over their two ends within 0.008 eV of this program's on average (1.0% of their mean size), and 0.04 eV at worst."], "outcome": "The top is a saddle that was converged on DFT's forces, with a negative curvature along its mode. DFT relaxations from its two sides gave the structures before and after it. Those could stop at 0.05 eV/Å, so either may be a shelf and no true minimum.", "top_above_the_reactants_eV": {"covered": {"r²SCAN+rVV10": 0.72, "optB88-vdW": 0.89}, "clean": {"rev-vdW-DF2": 0.42, "r²SCAN+rVV10": 0.49, "optB88-vdW": 0.39}}, "top_above_the_free_molecule_eV": {"covered": {"rev-vdW-DF2": -2.53, "r²SCAN+rVV10": -2.43, "optB88-vdW": -2.97, "RPBE": -0.16, "range": "2.81 eV, 139% of their mean size (0.54 eV without RPBE)", "signs": "agree"}, "clean": {"rev-vdW-DF2": -2.91, "r²SCAN+rVV10": -2.96, "optB88-vdW": -3.12, "RPBE": -0.6}}, "rise_of_the_top_from_the_clean_face_eV": {"r²SCAN+rVV10": 0.53, "optB88-vdW": 0.15, "RPBE": 0.44, "signs": "agree"}, "entrance": "PET-MAD pressed the molecule through the layer onto the slab and lifted it off in several ways, and DFT relaxed only the highest point of the lowest one or two, with the height of its centre held and springs that keep its bonds from stretching far, which can raise it. A point whose layer then moved by over 0.8 Å is passed over, so the easiest way in may be lower. It lay 6.5 Å from the slab, and at -0.15 eV against the free molecule in rev-vdW-DF2. So no clear barrier over the gas was seen, but the potential may hide one further in. The layer moved by up to 0.5 Å in that relaxation, so a point further in may lie higher.", "rates": {"about": "By transition-state theory, at kT/h over the highest in free energy of the top and the two sides, with no tunnelling, diffusion or count of equivalent paths. Where two fragments meet, a constant is per site, and is to be multiplied by both coverages. The adsorbate's atoms vibrate harmonically on a rigid slab, with imaginary modes and those under 50 cm⁻¹ raised to that, which understates the entropy of what is loosely bound. They leave out the layer's own vibrations and the entropy of its arrangements. The products apart have no energy here, so no rise to them is counted.", "°C": [200, 300, 400], "forward": {"rev-vdW-DF2_zero_point_change_to_the_top_eV": -0.05, "rev-vdW-DF2_prefactor_over_the_top_at_300_°C_per_s": "1.3e+14", "log10_rate_constant_per_s": {"rev-vdW-DF2": [5.9, 7.4, 8.4], "r²SCAN+rVV10": [7.0, 8.3, 9.2], "optB88-vdW": [5.2, 6.8, 7.9], "RPBE": [7.2, 8.5, 9.4], "range": [2.0, 1.7, 1.5], "range_without_RPBE": [1.8, 1.5, 1.3]}}, "from_the_gas": {"about": "Of an ideal gas that is trapped at every collision, and then either leaves or takes this step, on 15 sites a nm². It assumes a free way to where the path begins, which may be a ready hole in the layer, so the real chance may be orders of magnitude lower.", "collisions_per_site_and_s_at_10_Pa": [5300.0, 4800.0, 4500.0], "log10_chance_per_collision_if_the_way_in_is_free": {"rev-vdW-DF2": [0.0, 0.0, 0.0], "r²SCAN+rVV10": [0.0, 0.0, 0.0], "optB88-vdW": [0.0, 0.0, 0.0], "RPBE": [-7.0, -7.1, -7.1], "range": [7.0, 7.1, 7.1], "range_without_RPBE": [0.0, 0.0, 0.0]}}}, "in_rev-vdW-DF2": {"apart": {"Ni(Me-amd)2*": "Ni to 2 Al and 2 Ni; N to 1 Al (×3)"}, "along_the_path": {"before": {"parting_Ni1–N27_Å": 2.23, "bonded": "Ni to 2 Al and 2 Ni; N to 1 Al (×3)"}, "top": {"eV_against_the_top_on_the_structures_mesh": 0.0, "parting_Ni1–N27_Å": 2.89, "bonded": "Ni to 2 Al and 1 Ni; N to 1 Al (×2)"}, "after": {"eV_against_the_top_on_the_structures_mesh": -0.15, "parting_Ni1–N27_Å": 3.32, "bonded": "Ni to 2 Al and 1 Ni; N to 1 Al (×2)"}}, "at_the_top": {"bonds_to_the_slab_Å": {"Ni1–Ni(s)": [2.3], "Ni1–Al(s)": [2.33, 2.5], "N21–Al(s)": [1.97], "N27–Al(s)": [1.97]}, "own_bonds_Å": {"Ni1–N6": 2.02, "C2–N6": 1.45, "N6–C7": 1.34, "C7–C8": 1.5, "Ni1–N12": 1.98, "C7–N12": 1.33, "N12–C13": 1.44, "C17–N21": 1.47, "N21–C22": 1.34, "C22–C23": 1.51, "C22–N27": 1.34, "N27–C28": 1.47}, "bader_charge_e": -1.62, "bader_charges_e": {"Ni1": -0.19, "C2": 0.35, "N6": -1.17, "C7": 1.03, "C8": 0.0, "N12": -1.16, "C13": 0.37, "C17": 0.31, "N21": -1.34, "C22": 1.02, "C23": 0.01, "N27": -1.34, "C28": 0.32}, "work_function_eV": {"the_layer_alone": 4.25, "with_it": 3.61}, "wavenumbers_cm-1": "92i 37 51 54 74 86 94 103 116 122 127 140 148 155 171 193 203 208 217 226 231 246 259 264 303 337 362 375 430 513 523 545 557 564 623 779 818 923 961 998 1002 1025 1048 1068 1076 1087 1095 1101 1104 1128 1135 1142 1178 1338 1340 1361 1369 1375 1392 1403 1411 1413 1418 1424 1429 1430 1436 1439 1441 1445 1449 1461 1476 1496 1527 2850 2872 2892 2895 2915 2936 2945 2945 2947 2947 2975 2978 2983 2992 3005 3008 3041 3068", "to_the_nearest_spectators_Å": ["H14–H(l) 2.17", "H14–H(l) 2.19", "N21–H(l) 2.87"], "structure_Å": "Ni1 0.00 0.00 1.57; C2 -2.32 -1.81 3.12; H3 -2.70 -1.49 4.10; H4 -3.06 -1.49 2.36; H5 -2.32 -2.92 3.11; N6 -1.04 -1.23 2.80; C7 0.00 -1.26 3.64; C8 0.08 -2.15 4.85; H9 0.69 -1.70 5.64; H10 -0.92 -2.35 5.25; H11 0.53 -3.12 4.57; N12 0.96 -0.43 3.24; C13 2.27 -0.35 3.82; H14 3.03 -0.33 3.02; H15 2.40 0.58 4.42; H16 2.52 -1.21 4.47; C17 -4.41 1.29 2.93; H18 -4.40 0.26 3.34; H19 -5.26 1.36 2.23; H20 -4.60 2.00 3.75; N21 -3.18 1.62 2.19; C22 -2.11 2.01 2.90; C23 -2.05 1.79 4.39; H24 -2.82 1.09 4.73; H25 -2.18 2.73 4.94; H26 -1.07 1.37 4.66; N27 -1.06 2.59 2.29; C28 0.08 2.98 3.12; H29 -0.22 3.63 3.96; H30 0.79 3.54 2.50; H31 0.61 2.09 3.52; Al(s) -0.82 -1.85 0.09; Al(s) 1.56 -0.35 -0.12; Ni(s) -1.00 0.60 -0.42; Al(s) -3.25 1.40 0.24; Al(s) -0.92 2.99 0.36; H(l) 4.00 -2.04 2.11; H(l) 4.84 0.64 3.76; H(l) -3.72 4.43 2.37"}}, "notes": ["The two faces' tops are bound in unlike ways, so their difference includes a change of path."], "run_times": ["a search for a fragment's layers with the learned potential PET-MAD (255 atoms): 14,221 s on 16 vCPUs (Intel Xeon).", "anneals by molecular dynamics, and relaxations with a learned potential, and not DFT (151 atoms): 78 s on one shared H100.", "relaxations with a learned potential, and not DFT (151 atoms): 2 s on one shared H100.", "rev-vdW-DF2 relaxation of a slab in our DFT code, 4 runs (151 atoms): 219 to 571 s each on 16 vCPUs (AMD EPYC, Intel Xeon).", "rev-vdW-DF2 single point on a slab in our DFT code, with a search for lower electronic states, 2 runs (151 atoms): 136 to 860 s each on 16 vCPUs (Intel Xeon).", "a search for a fragment's poses with the learned potential PET-MAD (143 atoms): 3,121 s on 16 vCPUs (AMD EPYC).", "a search for a step's saddles with the learned potential PET-MAD, 2 runs (143 to 182 atoms): 2,460 to 4,305 s each on 16 vCPUs (AMD EPYC, Intel Xeon).", "a search for a fragment's poses among spectators with the learned potential PET-MAD (182 atoms): 2,370 s on 16 vCPUs (AMD EPYC).", "rev-vdW-DF2 search for a saddle and its ends in our DFT code, with the learned potential PET-MAD choosing the steps, 2 runs (182 atoms): 3,252 to 5,945 s each on 16 vCPUs (AMD EPYC, Intel Xeon).", "r²SCAN+rVV10 single point on a slab in our DFT code, with a search for lower electronic states, 2 runs (151 to 182 atoms): 260 to 348 s each on 16 vCPUs (AMD EPYC).", "optB88-vdW single point on a slab in our DFT code, with a search for lower electronic states, 2 runs (151 to 182 atoms): 117 to 206 s each on 16 vCPUs (AMD EPYC, Intel Xeon).", "RPBE single point on a slab in our DFT code, with a search for lower electronic states, 2 runs (151 to 182 atoms): 54 to 88 s each on 16 vCPUs (AMD EPYC, Intel Xeon).", "rev-vdW-DF2 relaxation of a held top in our DFT code, with the learned potential PET-MAD choosing the steps (182 atoms): 262 s on 16 vCPUs (AMD EPYC).", "rev-vdW-DF2 single point on a slab in our DFT code, with a search for lower electronic states (182 atoms): 442 s on 32 vCPUs (AMD EPYC).", "rev-vdW-DF2 force constants of an adsorbate by finite differences in our DFT code, 6 runs (182 atoms): 1,764 to 4,944 s each on 16 vCPUs (AMD EPYC, Intel Xeon)."]}